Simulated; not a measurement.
{"formula": "VMoO5", "space_group": "Cm", "property": "band gap", "method": {"name": "HSE06, without phonons or spin–orbit coupling", "program": "dft", "known_error": "In our tests on seven magnetic oxides of Ti or V, HSE06's gap was 0.9 to 2.2 eV wider than the measured one."}, "notes": ["Whether the gap is direct is judged in the zone of the magnetic cell, which is twice as large as the crystal's primitive cell and folds its bands.", "HSE06 can hold up moments and open a false gap in a compound that is really a metal, as many with one d electron or a mixed valence are.", "The remaining notes are on the crystal's structure and ground state.", "r²SCAN+U can choose the wrong magnetic order, or give one to a crystal that really has none.", "A U can give moments to a compound with one d electron that really has none, as it does the metal SrVO₃, and VO₂, whose ions really pair."], "caution": "The crystal's structure or ground state is in some doubt; see the notes after the results.", "structure": {"cell": {"a": 9.396, "b": 3.748, "c": 6.48, "beta": 131.94}, "sites": [["V", "2a", 0, 0, 0], ["Mo", "2a", 0.1272, 0, 0.675], ["O", "2a", 0.0494, 0, 0.3445], ["O", "2a", 0.2147, 0, 0.1134], ["O", "2a", 0.4149, 0, 0.9339], ["O", "2a", 0.6853, 0, 0.7521], ["O", "2a", 0.916, 0, 0.619]], "relaxed_in": "r²SCAN+U (U = 1 eV on V and 2.7 eV on Mo)", "starting_structure": "a calculated one from the Materials Project"}, "values": {"band_gap_eV": 2.35, "gap_type": "indirect", "least_direct_gap_eV": 2.46, "sizes_of_the_largest_moments_within_atomic_spheres_μB": {"V": 0.67}}, "measured": ["Measured on VMoO5 (P4/n): band gap 1.6 eV (photoacoustic spectroscopy).", "Measured on VOMoO4 (P4/n): optical gap 0.9 eV (direct allowed extrapolation, lower of two edges, photoacoustic spectroscopy).", "Measured on VOMoO4 (P4/n): optical gap 0.9 eV (direct allowed plot, lower of two edges, photoacoustic spectroscopy).", "Measured on VMoO5 (P4/n): ordered moment 0.41 μB (for V, 2 K, neutron powder diffraction)."], "ground_state": {"method": "r²SCAN+U", "program": "dft", "energy_above_hull_meV_per_atom": 64, "band_gap_eV": 1.29, "magnetic_order": "antiferromagnetic"}, "notes_on_the_results": {"notes": ["The remaining notes are on the crystal's structure and ground state.", "The crystal lies 64 meV per atom above another structure of this formula, one from our own calculations in space group P4/n.", "Another structure of this formula, one from the Materials Project in space group P4/n, lies 45 meV per atom below the crystal."]}, "run_times": {"this_property": ["HSE06 single point with band energies (14 atoms, 48 k-points, bands at 5 k-points, spin-polarised): 50 s on 16 vCPUs (AMD EPYC)."]}}